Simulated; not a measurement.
{"formula": "HfTi2Al5", "space_group": "I4/mmm", "property": "relaxed structure and formation energy", "method": {"name": "r²SCAN", "program": "dft", "known_error": "On alloys and other crystals with few anions or none in our tests, it missed measured formation enthalpies by 0.05 eV per atom and volumes by 1.5% on average. Its competing phases and elements may have used one too. Put on one zero, their energies agreed within 0.13 meV per atom in nine of ten, but about one magnetic run in fifty ended in another state."}, "notes": ["A learned potential took the relaxation's first steps, and DFT finished it. No distortion of lower symmetry was looked for, except any that an order of spins or orbitals brings, so the crystal may be unstable against one.", "The values with spin–orbit coupling rest on a further run, with no atom moved. All the others leave it out.", "The hull is built from a list of measured and predicted phases of these elements, in the same method. Most of those were relaxed by a learned potential and then loosely by DFT, which in a few left the potential's cell as it was.", "In our tests the cohesive energies of 22 transition metals missed by 0.4 eV per atom on average, and a compound carries its elements' errors in proportion.", "The states at the Fermi level are averaged over about 0.1 eV.", "A label such as Al1 counts that element's sites, in the structure's order.", "The formation energy is relative to hcp Hf, ω-Ti (lower in r²SCAN than its usual form) and fcc Al.", "Our list of phases has no other structure of this formula, so none was compared."], "structure": {"cell": {"a": 3.985, "c": 16.543}, "sites": [["Hf", "2a", 0, 0, 0], ["Ti", "4e", 0, 0, 0.2429], ["Al", "2b", 0, 0, 0.5], ["Al", "8g", 0, 0.5, 0.129]], "relaxed_in": "r²SCAN", "before_relaxation": {"source": "a calculated one from the Alexandria database", "space_group": "I4/mmm", "cell": {"a": 4.007, "c": 16.571}, "sites": [["Hf", "2a", 0, 0, 0], ["Ti", "4e", 0, 0, 0.2427], ["Al", "2b", 0, 0, 0.5], ["Al", "8g", 0, 0.5, 0.1294]]}}, "values": {"formation_energy_eV_per_atom": -0.464, "energy_above_hull_meV_per_atom": 15, "cohesive_energy_eV_per_atom": 4.68, "band_gap_eV": 0.0, "states_at_fermi_level_per_eV_per_atom": 0.53, "unenhanced_sommerfeld_coefficient_mJ_per_K2_per_mol_of_atoms": 1.24, "density_g_per_cm3": 5.17, "volume_Å3_per_atom": 16.42, "magnetic_order": "none", "formation_energy_with_spin_orbit_eV_per_atom": -0.464, "band_gap_with_spin_orbit_eV": 0.0, "states_at_fermi_level_with_spin_orbit_per_eV_per_atom": 0.53, "dimensions_of_bonding": 3, "is_polar": false, "nearest_neighbours_Å": {"Ti–Al": 2.74, "Hf–Al": 2.82}, "neighbours": {"Hf": "12 Al (4 at 2.82 and 8 at 2.92 Å) [cuboctahedron]", "Ti": "8 Al (4 at 2.74 and 4 at 2.91 Å) and 4 Ti at 2.83 Å [cuboctahedron]", "Al1": "4 Hf at 2.82 Å and 8 Al at 2.92 Å [cuboctahedron]", "Al2": "4 Ti (2 at 2.74 and 2 at 2.91 Å), 6 Al (4 at 2.82 and 2 at 2.92 Å) and 2 Hf at 2.92 Å [cuboctahedron]"}, "shortest_distances_of_other_pairs_Å": {"Hf–Hf": 3.99}, "lowest_mixture_of_other_formulas": [{"formula": "HfAl2", "space_group": "P6_3/mmc", "share_of_atoms": 0.375, "formation_energy_eV_per_atom": -0.512, "structure_is_from": "the Materials Project"}, {"formula": "TiAl2", "space_group": "I4_1/amd", "share_of_atoms": 0.375, "formation_energy_eV_per_atom": -0.471, "structure_is_from": "the Materials Project"}, {"formula": "TiAl", "space_group": "P4/mmm", "share_of_atoms": 0.25, "formation_energy_eV_per_atom": -0.444, "structure_is_from": "the Materials Project"}], "energy_above_that_mixture_meV_per_atom": 15}, "notes_on_the_results": {"notes": ["The relaxed crystal is itself among the listed phases, one from Alexandria.", "No lower state came from starting with parallel or opposed spins. The first, coarse run had moments, which died in the relaxation."]}, "run_times": {"relaxation_and_ground_state": ["The learned potential PET-MAD, first guess at the structure, which DFT may not use (8 atoms): 14 s on 4 vCPUs (Intel Xeon).", "r²SCAN single point, 10 runs (8 atoms): from 9 s (243 k-points, light settings) to 15 s (243 k-points, spin-polarised, light settings) on 4 vCPUs (AMD EPYC), summing to 1.9 min.", "r²SCAN single point, 4 runs (16 atoms, spin-polarised, light settings): from 9 s (196 k-points) to 20 s (288 k-points) on 16 vCPUs (AMD EPYC), summing to 52 s.", "r²SCAN relaxation, 2 runs (8 atoms, 400 k-points, spin-polarised, 5 steps): 10 to 14 s each on 16 vCPUs (AMD EPYC).", "r²SCAN single point with band energies (8 atoms, 400 k-points, bands at 157 k-points): 18 s on 4 vCPUs (AMD EPYC).", "r²SCAN single point with density of states (8 atoms, 144 k-points, 1,152-point k-mesh for the density of states): 18 s on 4 vCPUs (AMD EPYC).", "r²SCAN+SOC single point with density of states (8 atoms, 144 k-points, 1,152-point k-mesh for the density of states): 14 s on 16 vCPUs (AMD EPYC).", "Together these used 35 vCPU-minutes."]}}